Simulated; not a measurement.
{"formula": "Mg2Ge", "space_group": "Fm-3m", "property": "relaxed structure and ground state", "method": {"name": "B3LYP", "program": "dft", "in_general": "The crystal is relaxed with density functional theory in a plane-wave PAW code, using B3LYP, a hybrid functional that was fitted to molecules, with a fifth of exact exchange, with spin. DFT starts from a learned potential's guess (PET-MAD or PET-OMat) where that lies near the starting structure, and from the starting structure too where the guess goes far. A few collinear magnetic orders are tried wherever a moment survives, and the relaxation keeps the starting symmetry unless such an order lowers it. All this is at 0 K, for perfectly ordered crystals, without zero-point energy, spin–orbit coupling, a Hubbard U or long-range dispersion forces. Here r²SCAN relaxes each crystal first and searches its magnetic orders. B3LYP then relaxes it again on a coarser k-mesh, and its energy is corrected to the usual mesh by the change that r²SCAN shows between the two. In HSE06, where we tested it, that leaves an error of about 2 meV per atom in an insulator, and up to 20 in a metal. Where both functionals give a crystal no moments and a gap of over 0.15 eV, and r²SCAN shows that the coarser mesh displaces its structure, that is corrected in the same way."}, "values": {"volume_Å3_per_atom": 21.93, "density_g_per_cm3": 3.06, "formation_energy_eV_per_atom": -0.412, "band_gap_eV": 1.23, "least_direct_gap_eV": 2.03, "magnetic_order": "none"}, "structure": {"cell": {"a": 6.408}, "sites": [["Mg", "8c", 0.25, 0.25, 0.25], ["Ge", "4a", 0, 0, 0]], "relaxed_in": "B3LYP", "starting_structure": "a measured one from the Crystallography Open Database", "before_relaxation": {"space_group": "Fm-3m", "cell": {"a": 6.378}, "sites": [["Mg", "8c", 0.25, 0.25, 0.25], ["Ge", "4a", 0, 0, 0]]}}, "measured": ["Measured at an unlisted temperature: a = 6.378 Å (Wyckoff, Crystal Structures, volume 1, 1963; COD 9009014). That cell is probably in the old kX units, and so may be 0.2% too short. The relaxed volume is 1.4% larger."], "notes_on_the_results": {"notes": ["Relaxed Mg₂Ge: space group Fm-3m, 3 atoms in the primitive cell, 21.93 Å³ per atom, 3.06 g/cm³", "Neighbours: Mg has 4 Ge at 2.77 Å and 6 Mg at 3.20 Å. Ge has 8 Mg at 2.77 Å [cube].", "Formation energy: −0.412 eV per atom, from hcp Mg (space group P6_3/mmc) and Ge (space group Fd-3m).", "Magnetism: no moments.", "r²SCAN had relaxed the crystal to 21.51 Å³ per atom.", "Band gap (B3LYP): 1.23 eV, indirect, from Γ to X. The least direct gap is 2.03 eV, at Γ. On this structure r²SCAN's gap is 0.45 eV, and its least direct gap is 1.55 eV."]}, "run_times": {"this_calculation": ["The learned potential PET-MAD, first guess at the structure, which DFT may not use (3 atoms): 15 s on 4 vCPUs (AMD EPYC).", "r²SCAN single point, 4 runs (3 atoms): from 1 s (5×5×5 k-mesh) to 5 s (8×8×8 k-mesh) on 4 vCPUs (Intel Xeon), summing to 10 s.", "r²SCAN relaxation (3 atoms, 7×7×7 k-mesh, 2 steps): 7 s on 4 vCPUs (Intel Xeon).", "B3LYP relaxation (3 atoms, 5×5×5 k-mesh, 4 steps): 14 s on 16 vCPUs (Intel Xeon).", "r²SCAN single point with band energies, 5 runs (3 atoms, 7×7×7 k-mesh): from 1 s (bands at 12 k-points) to 2 s (bands at 72 k-points) on 4 vCPUs (Intel Xeon), summing to 6 s.", "B3LYP single point (3 atoms, 6×6×6 k-mesh): 3 s on 16 vCPUs (Intel Xeon).", "B3LYP single point with band energies (3 atoms, 6×6×6 k-mesh, bands at 1 k-point): 5 s on 16 vCPUs (Intel Xeon).", "Together these used 8.4 vCPU-minutes."]}}